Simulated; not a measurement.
{"formula": "Sr2YSbO6", "space_group": "Fm-3m", "property": "infrared spectrum", "method": {"name": "r²SCAN, from the harmonic vibrations at Γ and the Born charges", "program": "dft", "known_error": "In our tests of r²SCAN on 200 measured infrared and Raman lines of 41 crystals, half of the frequencies were within 1.6% and nine in ten within 7%, soft ones worst, but no intensity was compared with a measurement."}, "notes": ["By symmetry, the optical modes are A1g + Eg + 2T2g, seen in Raman spectra alone; 4T1u, seen in infrared spectra alone; and T1g + T2u, seen in neither.", "Only a few kinds of bond are examined in naming a mode's motion, so it may also stretch others.", "The lines are at their harmonic, transverse frequencies, and a negative one is imaginary. Stability away from Γ wasn't calculated. Intensities are areas, averaged over directions and for a mole of the formula as it's written. A relative one has the largest as 100, and is null where symmetry forbids the line. Only the main shares of the kinetic energy are given.", "The values leave out spin–orbit coupling.", "The remaining notes are on the crystal's structure and ground state.", "A real form can lie above another if it is made at high pressure or temperature. DFT can also misrank two forms, as r²SCAN puts rutile above anatase, and hcp Co above bcc.", "The gap in r²SCAN is typically 20 to 30% too narrow, by our tests."], "caution": "Some of these results are doubtful; see the notes after them.", "values": {"infrared_active_lines": 4, "strongest_line_cm-1": null, "as_calculated_for_the_unstable_structure": {"strongest_line_cm-1": 682, "its_intensity_km_per_mol": 3479, "total_intensity_km_per_mol": 8046, "highest_polar_longitudinal_frequency_cm-1": 784, "lines": [{"frequency_cm-1": -170, "symmetry": "T1g", "relative_intensity": null, "raman_active": false, "kinetic_energy": "O 100%"}, {"frequency_cm-1": 42, "symmetry": "T1u", "relative_intensity": 50, "raman_active": false, "kinetic_energy": "Sr 58%, O 29%"}, {"frequency_cm-1": 74, "symmetry": "T2g", "relative_intensity": null, "raman_active": true, "kinetic_energy": "Sr 97%"}, {"frequency_cm-1": 193, "symmetry": "T2u", "relative_intensity": null, "raman_active": false, "kinetic_energy": "O 100%"}, {"frequency_cm-1": 243, "symmetry": "T1u", "relative_intensity": 54, "raman_active": false, "kinetic_energy": "Y 64%, O 31%"}, {"frequency_cm-1": 331, "symmetry": "T1u", "relative_intensity": 27, "raman_active": false, "kinetic_energy": "Sb 59%, O 26%"}, {"frequency_cm-1": 378, "symmetry": "T2g", "relative_intensity": null, "raman_active": true, "kinetic_energy": "O 97%"}, {"frequency_cm-1": 636, "symmetry": "Eg", "relative_intensity": null, "raman_active": true, "kinetic_energy": "O 100%", "motion": "stretches Sb–O"}, {"frequency_cm-1": 682, "symmetry": "T1u", "relative_intensity": 100, "raman_active": false, "kinetic_energy": "O 94%", "motion": "stretches Sb–O"}, {"frequency_cm-1": 819, "symmetry": "A1g", "relative_intensity": null, "raman_active": true, "kinetic_energy": "O 100%", "motion": "stretches Sb–O"}]}}, "structure": {"cell": {"a": 8.308}, "sites": [["Sr", "8c", 0.25, 0.25, 0.25], ["Y", "4a", 0, 0, 0], ["Sb", "4b", 0.5, 0.5, 0.5], ["O", "24e", 0.2632, 0, 0]], "relaxed_in": "r²SCAN", "starting_structure": "a calculated one from the Materials Project"}, "ground_state": {"method": "r²SCAN", "program": "dft", "energy_above_hull_meV_per_atom": 48, "magnetic_order": "none"}, "notes_on_the_results": {"notes": ["No line or strength counts as a value, since the structure is unstable.", "The Born charges, as means over directions and each element's atoms, are 2.55 for Sr, 4.08 for Y, 4.80 for Sb and −2.33 for O. A line's dipole needn't follow from the mean Born charges, since their principal values run from −3.34 to −1.82 for O. A flat surface's strongest phonon polariton, at which the permittivity is −1, lies at 760 cm⁻¹.", "An imaginary frequency means that in r²SCAN the crystal would distort along that vibration. Moving the atoms along the vibration at 170i cm⁻¹ would lower the space group to I4/m, R-3 or C2/m, or further, depending on how its components are combined.", "The polar mode at 42 cm⁻¹ is so soft that a small error in the forces would move it far.", "The remaining notes are on the crystal's structure and ground state.", "The crystal lies 48 meV per atom above another structure of this formula, one from the Materials Project in space group P2_1/c."]}, "run_times": {"this_property": ["r²SCAN DFPT Γ-point phonons, permittivity and Born charges with their ground state (10 atoms, 4×4×4 k-mesh, further k-points of its own for the field's response): 36 s on 4 vCPUs (AMD EPYC)."]}}